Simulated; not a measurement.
{"formula": "Ba2Rh2Zn3", "space_group": "C2/m", "property": "Bader charges", "method": {"name": "r²SCAN, with Bader's analysis of the density", "program": "our DFT code", "known_error": "In our tests on over 100 crystals, our DFT code's and VASP's mean charges of an element differed by 0.01 e in the median, and by about 0.3 e at most, in perchlorates, where our DFT code's match a calculation with all the electrons."}, "notes": ["Sites are numbered by element in the order of the structure's list, and are given only where an element's atoms differ by 0.05 e or more.", "A Bader charge is not an oxidation state: in a salt it's usually smaller, and in an alloy it also counts how the atoms share the space.", "Our own script averages the atoms' charges, and gives any maximum of the density on a bond between two like atoms of a non-metal or metalloid to those atoms.", "Electrons between the atoms, as in an electride, count as an atom's unless the density has a maximum there."], "values": {"mean_charges_e": {"Ba": 1.1, "Rh": -1.01, "Zn": -0.06}, "charges_of_unlike_sites_e": {"Zn1": 0.02, "Zn2": -0.1}, "mean_basin_volumes_Å3": {"Ba": 27.7, "Rh": 23.7, "Zn": 18.6}}, "structure": {"cell": {"a": 11.413, "b": 4.223, "c": 7.64, "beta": 120.43}, "sites": [["Ba", "4i", 0.3721, 0, 0.2361], ["Rh", "4i", 0.3721, 0, 0.8021], ["Zn", "2a", 0, 0, 0], ["Zn", "4i", 0.1716, 0, 0.4236]], "relaxed_in": "r²SCAN", "starting_structure": "a calculated one from the Alexandria database"}, "ground_state": {"method": "r²SCAN", "program": "our DFT code", "energy_above_hull_meV_per_atom": 30, "magnetic_order": "none"}, "run_times": {"this_property": ["Our DFT code, r²SCAN single point with Bader charges (7 atoms, 648 k-points): 16 s on 16 vCPUs (AMD EPYC)."]}}